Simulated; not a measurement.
{"formula": "Ba3Sc2F12", "space_group": "P4/mbm", "property": "Seebeck coefficient against doping and temperature", "of": {"carriers": "holes"}, "method": {"name": "Boltzmann equation at a constant relaxation time, on HSE06's bands with spin–orbit coupling, as our own script fitted them to its levels and r²SCAN's", "program": "The DFT code and BoltzTraP2 26.3.1", "known_error": "In our only tests with gaps over 1 eV in r²SCAN, on three oxides and TiCoSb, whose gaps reach 2.2 eV, it fell short of all 14 measured coefficients, typically by a third. Our checks add no k-points between the lines that a note describes, so a value can occasionally be off by several times what they show, above all where many bands cross near an edge, as in a supercell."}, "notes": ["Each mass is that of one parabolic band with as many holes and the same conductivity or Seebeck coefficient.", "The values without an axis are for grains of all orientations side by side.", "While one sign of carrier conducts, the coefficient depends on how the relaxation time changes with energy, and not on its length. The second set of values has scattering in proportion to the density of states, which in doped crystals missed measurements by more, nearly always falling short, and sometimes had the wrong sign.", "Doping only moves the Fermi level in the static crystal's bands, which is crude at 10²¹ per cm³. Phonon drag and polarons are left out, and whether the crystal can be so doped or so heated isn't calculated.", "The remaining notes are on the crystal's structure and ground state.", "The gap of a halide in r²SCAN is typically 25 to 35% too narrow, by our tests."], "caution": "Some of these results are doubtful; see the notes after them.", "values": {"net_doping_per_cm3": [1e+18, 1e+19, 1e+20, 1e+21], "seebeck_coefficient_microvolt_per_K": {"300 K": [695, 497, 303, 136], "600 K": [802, 604, 406, 216], "900 K": [854, 655, 457, 262]}, "seebeck_coefficient_with_scattering_by_density_of_states_microvolt_per_K": {"300 K": [614, 416, 221, 48], "600 K": [730, 532, 334, 148], "900 K": [798, 600, 402, 212]}, "seebeck_coefficient_by_axis_microvolt_per_K": {"a": {"300 K": [699, 501, 307, 138], "600 K": [791, 592, 394, 200], "900 K": [825, 626, 428, 230]}, "c": {"300 K": [664, 466, 272, 113], "600 K": [880, 681, 486, 315], "900 K": [962, 763, 566, 372]}}, "conductivity_over_relaxation_time_1e18_per_ohm_m_s": {"300 K": [0.004, 0.039, 0.38, 2.8], "600 K": [0.002, 0.02, 0.2, 1.7], "900 K": [0.0014, 0.014, 0.14, 1.3]}, "conductivity_over_relaxation_time_by_axis_1e18_per_ohm_m_s": {"a": {"300 K": [0.0052, 0.052, 0.5, 3.8], "600 K": [0.0026, 0.026, 0.26, 2.2], "900 K": [0.0017, 0.017, 0.17, 1.5]}, "c": {"300 K": [0.0014, 0.014, 0.13, 0.77], "600 K": [0.00079, 0.0079, 0.078, 0.72], "900 K": [0.00091, 0.0091, 0.091, 0.91]}}, "fermi_level_below_the_valence_band_top_eV": {"300 K": [-0.15, -0.09, -0.03, 0.04], "600 K": [-0.38, -0.26, -0.14, -0.01], "900 K": [-0.62, -0.44, -0.26, -0.08]}, "conductivity_mass_in_electron_masses": {"300 K": [7.1, 7.1, 7.4, 10], "600 K": [14, 14, 14, 16], "900 K": [20, 20, 20, 21]}, "seebeck_mass_in_electron_masses": {"300 K": [4.8, 4.8, 4.8, 5.3], "600 K": [5.5, 5.5, 5.5, 5.5], "900 K": [5.4, 5.4, 5.4, 5.4]}, "highest_power_factor_over_relaxation_time_1e10_W_per_m_K2_s": {"300 K": 5.3, "600 K": 8.1, "900 K": 9.2}, "doping_at_that_power_factor_per_cm3": {"300 K": 6e+20, "600 K": 1e+21, "900 K": 1e+21}, "seebeck_coefficient_at_that_power_factor_microvolt_per_K": {"300 K": 168, "600 K": 216, "900 K": 262}, "gap_of_these_bands_eV": 8.6}, "structure": {"cell": {"a": 9.49, "c": 5.575}, "sites": [["Ba", "2a", 0, 0, 0], ["Ba", "4h", 0.1792, 0.6792, 0.5], ["Sc", "4g", 0.3681, 0.8681, 0], ["F", "4f", 0, 0.5, 0.2177], ["F", "4g", 0.2124, 0.7124, 0], ["F", "16l", 0.0567, 0.2298, 0.2527]], "relaxed_in": "r²SCAN", "starting_structure": "a calculated one from the Materials Cloud three-dimensional crystals database, as copied in the data set Massive Atomic Diversity"}, "ground_state": {"method": "r²SCAN", "program": "dft", "energy_above_hull_meV_per_atom": 0, "magnetic_order": "none"}, "notes_on_the_results": {"notes": ["The holes are so heavy that they may hop rather than move in bands, which the calculation assumes.", "The bands are r²SCAN's, corrected by a fit to HSE06's own levels at 26 k-points. Near the edges the fit misses a point that is left out of it by about 7 meV, on average.", "The bands have a gap of 8.60 eV, against a gap of 6.84 eV in r²SCAN with spin–orbit coupling.", "Within 0.3 eV of their top, the valence bands have maxima at Γ (one valley), at X (2 valleys, 0.09 eV lower), at Γ (one valley, 0.12 eV lower), at A (one valley, 0.16 eV lower) and further off at other points. Valleys with a barrier of under 15 meV between them count as one. Where two bands cross, the interpolation can make the crossing look like a valley.", "The sums count the calculated bands' states within 1.2 eV of the band edges, with BoltzTraP2's limit on the Fermi function's argument (fd._FD_XMAX) set to 60. For the second set, our script finds the mean squared velocity at each energy in bins of 0.005 meV, on up to eight randomly shifted k-meshes.", "BoltzTraP2 interpolated the bands from 101 k-points that symmetry leaves distinct, and misses further points near the edges by about 1 meV. The crystal's lattice planes lie up to 9.5 Å apart, so each k-point near a band edge was put on a line of 12 across the zone, at right angles to those planes. As a check, the sums were repeated with lines of half as many, with other random shifts. That changes the given tables of Seebeck coefficients and conductivities by 5% or less, with a coefficient's size taken as at least 86 μV/K and at most 500.", "The highest power factor is sought among the dopings of 10¹⁷ to 10²¹ per cm³ that give the coefficient the carriers' own sign, and leave the Fermi level within 0.5 eV of the gap. At 600 and 900 K it is still rising at one of those limits."]}, "run_times": {"this_property": ["r²SCAN+SOC single point with band energies, 3 runs (34 atoms, 16 k-points): from 23 s (bands at 5 k-points) to 44 s (bands at 32 k-points) on 16 vCPUs (AMD EPYC), summing to 95 s.", "Gaussian-process model of a hybrid's correction to the bands, 3 runs: 1 to 2 s each on 4 vCPUs (AMD EPYC), summing to 5 s.", "HSE06+SOC single point with band energies, 4 runs (34 atoms, 8 k-points, light settings): from 94 s (bands at 6 k-points) to 2.3 min (bands at 3 k-points) on 32 vCPUs, summing to 7.4 min.", "r²SCAN+SOC single point with band energies, 2 runs (34 atoms, 16 k-points, bands at 42 k-points): 1.8 to 2.7 min each on 16 vCPUs (Intel Xeon).", "BoltzTraP2, band interpolation and Boltzmann transport, 2 runs (34 atoms, 44 bands): 46 s (101 irreducible k-points) and 52 s (47 irreducible k-points) on 4 vCPUs (AMD EPYC).", "BoltzTraP2, band interpolation and search for valleys (34 atoms, 44 bands, 23 irreducible k-points): 3 s on 4 vCPUs (AMD EPYC).", "Together these used 5.7 vCPU-hours."]}}